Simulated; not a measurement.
{"formula": "BaNi2Sn2", "space_group": "P4/nmm", "property": "relaxed structure and formation energy", "method": {"name": "r²SCAN", "program": "dft", "known_error": "On alloys and other crystals with few anions or none in our tests, it missed measured formation enthalpies by 0.05 eV per atom and volumes by 1.5% on average. Its competing phases and elements may have used any of our builds. Put on one zero, their energies agreed within 0.13 meV per atom in nine of ten, but about one magnetic run in fifty ended in another state."}, "notes": ["A learned potential took the relaxation's first steps, and DFT finished it. No distortion of lower symmetry was looked for, except any that an order of spins or orbitals brings, so the crystal may be unstable against one.", "The values with spin–orbit coupling rest on a further run, with no atom moved. All the others leave it out.", "The hull is built from a list of measured and predicted phases of these elements, in the same method. Most of those were relaxed by a learned potential and then loosely by DFT, which in a few left the potential's cell as it was.", "In our tests the cohesive energies of 22 transition metals missed by 0.4 eV per atom on average, and a compound carries its elements' errors in proportion.", "The states at the Fermi level are averaged over about 0.1 eV.", "A label such as Ni1 counts that element's sites, in the structure's order.", "The formation energy is relative to bcc Ba, ferromagnetic fcc Ni and grey Sn.", "r²SCAN puts grey tin, the reference for Sn, about 0.1 eV per atom too far below white tin, the metal (against the real difference in Mehl et al., arXiv:2010.07168). So a metal's formation energy can be about 0.1 eV too high for each Sn atom, as our fit to measured intermetallics also finds, with a wide scatter. That changes its energy above the hull only where elemental Sn is a competing phase."], "values": {"formation_energy_eV_per_atom": -0.36, "energy_above_hull_meV_per_atom": 86, "cohesive_energy_eV_per_atom": 3.93, "band_gap_eV": 0.0, "states_at_fermi_level_per_eV_per_atom": 0.67, "unenhanced_sommerfeld_coefficient_mJ_per_K2_per_mol_of_atoms": 1.59, "density_g_per_cm3": 7.37, "volume_Å3_per_atom": 22.18, "magnetic_order": "none", "formation_energy_with_spin_orbit_eV_per_atom": -0.361, "band_gap_with_spin_orbit_eV": 0.0, "states_at_fermi_level_with_spin_orbit_per_eV_per_atom": 0.68, "dimensions_of_bonding": 3, "is_polar": false, "nearest_neighbours_Å": {"Ni–Sn": 2.59, "Ba–Ni": 3.44}, "neighbours": {"Ba": "8 Ni (4 at 3.44 and 4 at 3.53 Å) and 9 Sn (4 at 3.53, 4 at 3.54 and 1 at 3.76 Å)", "Ni1": "4 Sn at 2.59 Å, 4 Ni at 3.25 Å and 4 Ba at 3.44 Å", "Ni2": "5 Sn (4 at 2.64 and 1 at 2.76 Å) and 4 Ba at 3.53 Å", "Sn1": "4 Ni at 2.64 Å, 4 Sn at 3.25 Å and 4 Ba at 3.54 Å [distorted cuboctahedron]", "Sn2": "5 Ni (4 at 2.59 and 1 at 2.76 Å) and 5 Ba (4 at 3.53 and 1 at 3.76 Å)"}, "lowest_mixture_of_other_formulas": [{"formula": "Ni3Sn2", "space_group": "Pnma", "share_of_atoms": 0.5, "formation_energy_eV_per_atom": -0.215, "structure_is_from": "the Materials Project"}, {"formula": "BaSn", "space_group": "Cmcm", "share_of_atoms": 0.4, "formation_energy_eV_per_atom": -0.846, "structure_is_from": "the Materials Project"}, {"formula": "Ni", "share_of_atoms": 0.1}], "energy_above_that_mixture_meV_per_atom": 86}, "structure": {"origin_choice": 2, "cell": {"a": 4.591, "c": 10.522}, "sites": [["Ba", "2c", 0.25, 0.25, 0.2441], ["Ni", "2a", 0.75, 0.25, 0], ["Ni", "2c", 0.25, 0.25, 0.6249], ["Sn", "2b", 0.75, 0.25, 0.5], ["Sn", "2c", 0.25, 0.25, 0.8869]], "relaxed_in": "r²SCAN", "before_relaxation": {"source": "a calculated one from the Open Quantum Materials Database", "space_group": "P4/nmm", "origin_choice": 2, "cell": {"a": 4.622, "c": 10.56}, "sites": [["Ba", "2c", 0.25, 0.25, 0.2438], ["Ni", "2a", 0.75, 0.25, 0], ["Ni", "2c", 0.25, 0.25, 0.6269], ["Sn", "2b", 0.75, 0.25, 0.5], ["Sn", "2c", 0.25, 0.25, 0.8856]]}}, "notes_on_the_results": {"notes": ["Another structure of this formula, one built by analogy with a form of BaNi₂Si₂, in space group Cmcm, lies 50 meV per atom below the crystal. That structure has a formation energy of −0.410 eV per atom and 23.4 Å³ per atom, and is listed with 10 atoms in its primitive cell. On its own mesh of k-points, that structure's gap is zero in r²SCAN.", "No lower state came from starting with parallel spins."]}, "run_times": {"relaxation_and_ground_state": ["The learned potential PET-OMat, first guess at the structure, which DFT may not use (10 atoms): 17 s on 4 vCPUs (Intel Xeon).", "r²SCAN single point, 5 runs (10 atoms): from 10 s (144 k-points, light settings) to 21 s (384 k-points) on 4 vCPUs (Intel Xeon), summing to 80 s.", "r²SCAN relaxation (10 atoms, 192 k-points, 6 steps): 12 s on 16 vCPUs (Intel Xeon).", "r²SCAN single point with band energies (10 atoms, 196 k-points, bands at 121 k-points): 6 s on 16 vCPUs (AMD EPYC).", "r²SCAN single point with density of states (10 atoms, 147 k-points, 1,176-point k-mesh for the density of states): 13 s on 16 vCPUs (Intel Xeon).", "r²SCAN+SOC single point with density of states (10 atoms, 147 k-points, 1,176-point k-mesh for the density of states): 19 s on 16 vCPUs (AMD EPYC).", "Together these used 20 vCPU-minutes."]}}